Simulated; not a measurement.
{"formula": "MnPd7P2", "space_group": "I4/mmm", "property": "surface energy and work function", "of": {"face": "(1 0 1)", "terminations": ["Pd, with Mn at 0.40 Å beneath it as cut", "Pd, with P at 0.30 Å beneath it as cut"]}, "method": {"name": "r²SCAN on a slab", "program": "dft", "known_error": "In our r²SCAN tests on four faces of Fe and Ni, work functions were 0.25 to 1.0 eV too low, and Fe's mean surface energy matched measurement; other magnets' are untested."}, "notes": ["The slab was started in the crystal's magnetic order, and no other was tried at the face.", "The surface stress is rough: in our test on one face of a metal, it went from 0.8 to 1.9 N/m with the mesh and the thickness.", "The moments are sizes, for each element's outermost atoms, however deep those lie. Each is within a sphere whose radius is about 0.4 of its atom's shortest bond, so a change in that bond at the face changes the value by that alone.", "The slab's two sides differ, so its energy and stress are their means, and any pair of numbers is in the order of the terminations.", "The slab is bare and stoichiometric. A learned potential (PET-OMat) chose its cut and starting positions, from which r²SCAN relaxed it, with its middle held. A reconstruction may have been missed, and no other thickness was tried.", "The remaining notes are on the crystal's structure and ground state.", "r²SCAN can give a metal moments that are too large, or that the real one lacks, and can choose the wrong order."], "values": {"mean_surface_energy_J_per_m2": 1.36, "work_function_eV": [4.3, 4.77], "mean_tensile_surface_stress_averaged_over_directions_N_per_m": 1.5, "outer_atoms_move_out_from_slab_middle_A": [{"Pd": -0.1}, {"Pd": -0.25}], "moment_within_spheres_of_topmost_atoms_μB": [{"Mn": 4.33}, {"Mn": 4.25}], "their_moment_within_spheres_in_the_crystal_μB": [{"Mn": 4.31}, {"Mn": 4.31}]}, "structure": {"cell": {"a": 3.94, "c": 19.409}, "sites": [["Mn", "2a", 0, 0, 0], ["Pd", "2b", 0, 0, 0.5], ["Pd", "4d", 0, 0.5, 0.25], ["Pd", "8g", 0, 0.5, 0.1035], ["P", "4e", 0, 0, 0.3292]], "relaxed_in": "r²SCAN", "starting_structure": "a calculated one from the Alexandria database", "slab": {"atoms": 30, "thickness_A": 11.6, "surface_cell": {"a": 3.94, "b": 10.1, "gamma": 101.3}}}, "ground_state": {"method": "r²SCAN", "program": "dft", "energy_above_hull_meV_per_atom": 16, "magnetic_order": "ferromagnetic"}, "notes_on_the_results": {"notes": ["The cut breaks 23.1 Pd–Pd (2.79 to 2.84 Å), 10.3 Mn–Pd (2.79 to 2.81 Å) and 10.3 Pd–P (2.36 to 2.50 Å) bonds per nm², for the two new faces together.", "Another cut of this face gives 1.4 J/m², as the mean of its two sides."]}, "run_times": {"this_property": ["The learned potential PET-OMat, first guess at the structure, which DFT may not use (10 atoms): 9 s on 4 vCPUs (Intel Xeon).", "The learned potential PET-OMat, screening and relaxations of candidate slabs, 3 runs (at most 96 atoms): from 83 s (1 face) to 4.2 min (13 faces) on 16 vCPUs (AMD EPYC), summing to 7.0 min.", "r²SCAN relaxation in a fixed cell, 5 runs (spin-polarised, cell with vacuum): from 85 s (40 atoms, 49 k-points, 4 steps) to 13 min (80 atoms, 20 k-points, 5 steps) on 16 vCPUs, summing to 33 min.", "r²SCAN single point, 10 runs (spin-polarised): from 61 s (20 atoms, 700 k-points) to 8.4 min (30 atoms, 84 k-points, cell with vacuum) on 16 vCPUs, summing to 33 min.", "Together these used 19 vCPU-hours.", "These runs were for 5 cuts of its faces together."]}}